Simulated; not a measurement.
{"formula": "C15H13NO3", "space_group": "P-1", "property": "relaxed structure and formation energy", "method": {"name": "r²SCAN+rVV10", "program": "dft", "known_error": "On molecular and organic crystals with hydrogen in our tests, none with a Hubbard U, it put 14 formation energies 0.1 eV per atom below their measured enthalpies, and made volumes 5% too small, on average. Its competing phases and elements may have used any of our builds. Put on one zero, their energies agreed within 0.13 meV per atom in nine of ten, but about one magnetic run in fifty ended in another state."}, "notes": ["The hull is built from a list of measured and predicted phases of these elements, in the same method. Most of those were relaxed by a learned potential and then loosely by DFT, which in a few left the potential's cell as it was.", "The formation energy leaves out zero-point energy, which matters with so much hydrogen, and in our tests those of compounds rich in N–H bonds lay 0.06 to 0.19 eV per atom below their measured enthalpies.", "The cohesive energy is relative to free atoms, and not to free molecules.", "An organic compound can lie far above the hull and still keep, since its bonds change only over high barriers.", "The groups are judged by their atoms' distances, and leave out bonds to metals.", "A label such as C1 counts that element's sites, in the structure's order.", "The formation energy is relative to graphite, H₂ molecules, O₂ molecules and N₂ molecules.", "Our list of phases has no other structure of this formula, so none was compared.", "In a crystal of molecules, the gap in r²SCAN+rVV10 was typically 35 to 45% narrower than by G₀W₀ in our tests."], "structure": {"cell": {"a": 8.038, "b": 7.825, "c": 10.683, "alpha": 88.48, "beta": 78.34, "gamma": 59.96}, "sites": [["C", "2i", -0.0048, 0.2153, 0.4168], ["C", "2i", 0.0442, 0.7188, 0.4558], ["C", "2i", 0.1281, 0.283, 0.5689], ["C", "2i", 0.1423, 0.8041, 0.6318], ["C", "2i", 0.1997, 0.1659, 0.3531], ["C", "2i", 0.2214, 0.6683, 0.3717], ["C", "2i", 0.215, 0.5238, 0.9125], ["C", "2i", 0.2471, 0.9289, 0.0168], ["C", "2i", 0.2489, 0.0185, 0.9033], ["C", "2i", 0.3196, 0.7562, 0.5482], ["C", "2i", 0.3593, 0.6885, 0.4197], ["C", "2i", 0.3986, 0.2034, 0.1638], ["C", "2i", 0.4027, 0.2967, 0.0493], ["C", "2i", 0.4213, 0.7707, 0.0402], ["C", "2i", 0.4252, 0.9509, 0.8128], ["H", "2i", 0.061, 0.6349, 0.9191], ["H", "2i", 0.1144, 0.8559, 0.7311], ["H", "2i", 0.104, 0.4034, 0.2417], ["H", "2i", 0.1107, 0.9797, 0.0873], ["H", "2i", 0.1154, 0.1425, 0.8834], ["H", "2i", 0.2595, 0.4053, 0.8393], ["H", "2i", 0.2486, 0.6152, 0.2728], ["H", "2i", 0.299, 0.0064, 0.3315], ["H", "2i", 0.3061, 0.5923, 0.8893], ["H", "2i", 0.4305, 0.77, 0.5827], ["H", "2i", 0.4202, 0.7007, 0.1287], ["H", "2i", 0.4234, 0.023, 0.7247], ["H", "2i", 0.5009, 0.6505, 0.3588], ["O", "2i", 0.1496, 0.3359, 0.6674], ["O", "2i", 0.2254, 0.449, 0.0358], ["O", "2i", 0.2699, 0.2153, 0.4609], ["N", "2i", 0.2163, 0.2641, 0.2451]], "relaxed_in": "r²SCAN+rVV10", "before_relaxation": {"source": "a measured one from the Crystallography Open Database", "space_group": "P-1", "cell": {"a": 8.126, "b": 8.264, "c": 10.664, "alpha": 87.14, "beta": 78.29, "gamma": 61.16}, "sites": [["C", "2i", 0.0015, 0.2133, 0.423], ["C", "2i", 0.0416, 0.7166, 0.4533], ["C", "2i", 0.1259, 0.29, 0.5724], ["C", "2i", 0.1323, 0.8068, 0.6265], ["C", "2i", 0.2039, 0.1654, 0.3628], ["C", "2i", 0.2183, 0.6646, 0.3737], ["C", "2i", 0.219, 0.5141, 0.9219], ["C", "2i", 0.2561, 0.9241, 0.0105], ["C", "2i", 0.2583, 0.0114, 0.8992], ["C", "2i", 0.3085, 0.7558, 0.5471], ["C", "2i", 0.351, 0.6857, 0.4226], ["C", "2i", 0.4025, 0.1954, 0.1679], ["C", "2i", 0.4074, 0.2869, 0.0547], ["C", "2i", 0.423, 0.7735, 0.0343], ["C", "2i", 0.4278, 0.9518, 0.8094], ["H", "2i", 0.0917, 0.6157, 0.9267], ["H", "2i", 0.1047, 0.8531, 0.7103], ["H", "2i", 0.133, 0.36, 0.2424], ["H", "2i", 0.1422, 0.9654, 0.071], ["H", "2i", 0.1458, 0.1112, 0.8835], ["H", "2i", 0.2445, 0.4228, 0.8579], ["H", "2i", 0.2461, 0.6172, 0.2902], ["H", "2i", 0.28, 0.0311, 0.3453], ["H", "2i", 0.3104, 0.5581, 0.8993], ["H", "2i", 0.4008, 0.7688, 0.578], ["H", "2i", 0.4203, 0.7136, 0.1102], ["H", "2i", 0.4281, 0.0111, 0.733], ["H", "2i", 0.4711, 0.6524, 0.3715], ["O", "2i", 0.145, 0.3469, 0.6674], ["O", "2i", 0.2343, 0.434, 0.0428], ["O", "2i", 0.2686, 0.2195, 0.4675], ["N", "2i", 0.2244, 0.252, 0.25]]}}, "values": {"formation_energy_eV_per_atom": -0.182, "energy_above_hull_meV_per_atom": 206, "cohesive_energy_eV_per_atom": 5.16, "band_gap_eV": 2.08, "gap_is_direct": true, "least_direct_gap_eV": 2.08, "density_g_per_cm3": 1.49, "volume_Å3_per_atom": 8.87, "magnetic_order": "none", "covalent_groups_of_non_metals_per_formula_unit": {"C15H13NO3": 1}, "dimensions_of_bonding": 0, "is_polar": false, "nearest_neighbours_Å": {"H–N": 1.01, "C–H": 1.08, "C–O": 1.22, "C–C": 1.39, "C–N": 1.39}, "neighbours": {"C1 and C2": "3 C at 1.39 to 1.50 Å", "C3": "2 O at 1.22 and 1.34 Å and 1 C at 1.47 Å", "C4, C6, C8, C9, C10, C11, C14 and C15": "1 H at 1.08 to 1.09 Å and 2 C at 1.39 to 1.40 Å (C–C–C 117 to 121°)", "C5": "1 H at 1.09 Å, 1 N at 1.39 Å, 1 C at 1.50 Å and 1 O at 1.52 Å", "C7": "3 H at 1.09 Å and 1 O at 1.43 Å", "C12": "1 N at 1.39 Å and 2 C at 1.39 and 1.41 Å", "C13": "1 O at 1.36 Å and 2 C at 1.39 and 1.41 Å", "H1, H2, H4, H5, H6, H7, H8, H9, H10, H11, H12 and H13": "1 C at 1.08 to 1.09 Å", "H3": "1 N at 1.01 Å, facing 1 O at 2.10 Å (N–H···O 151°)", "O1": "1 C at 1.22 Å", "O2": "2 C at 1.36 and 1.43 Å (117° apart)", "O3": "2 C at 1.34 and 1.52 Å (111° apart)", "N": "1 H at 1.01 Å and 2 C at 1.39 Å (C–N–C 121°)"}, "lowest_mixture_of_other_formulas": [{"formula": "C", "share_of_atoms": 0.438}, {"formula": "NH3·H2O", "space_group": "Pbca", "share_of_atoms": 0.219, "formation_energy_eV_per_atom": -0.675}, {"formula": "H2O", "space_group": "R-3", "share_of_atoms": 0.188, "formation_energy_eV_per_atom": -1.067, "structure_is_from": "the Materials Project"}, {"formula": "CH4", "space_group": "I-43m", "share_of_atoms": 0.156, "formation_energy_eV_per_atom": -0.258, "structure_is_from": "the Materials Project"}], "energy_above_that_mixture_meV_per_atom": 206}, "measured": ["Measured at an unlisted temperature: a = 8.126 Å, b = 8.264 Å, c = 10.664 Å, α = 87.14°, β = 78.29° and γ = 61.16° (Acta Crystallographica E, 2006; COD 2208865). The relaxed volume is 7.5% smaller. In the measured cell, the relaxed fractional coordinates put every atom but H within 0.14 Å of its measured place, and every H within 0.33 Å. A measured place of H is often rough, above all where it was found with X-rays, which hardly see H and put it too near the atom that it is bonded to."], "notes_on_the_results": {"notes": ["DFT reaches this structure both by itself and after a learned potential has taken the relaxation's first steps. No distortion of lower symmetry was looked for, except any that an order of spins or orbitals brings, so the crystal may be unstable against one.", "Its volume ends 7% smaller than in the measured structure from which it began. The calculation leaves out thermal and zero-point expansion.", "The strongest bonds, judged by their lengths, form separate C₁₅H₁₃O₃N groups, and the shortest contact between those is H–O at 2.10 Å. Between atoms other than H it is O–N at 3.02 Å.", "No moments survive from a start with parallel spins.", "The band gap is direct, at the zone-boundary point k = (0.5, 0, 0.5). The valence bands are as high at a point near k = (0.2, 0.03, 0.25), to within 0.01 eV. Here k is in the reciprocal axes of the conventional cell."]}, "run_times": {"relaxation_and_ground_state": ["The learned potential PET-MAD, first guess at the structure, which DFT may not use (64 atoms): 44 s on 4 vCPUs (AMD EPYC).", "r²SCAN+rVV10 single point, 2 runs (64 atoms, 18 k-points, spin-polarised): 14 to 16 s each on 16 vCPUs (Intel Xeon).", "r²SCAN+rVV10 relaxation, 5 runs (64 atoms): from 8 s (18 k-points, 2 steps) to 49 s (12 k-points, 14 steps) on 16 vCPUs (Intel Xeon), summing to 2.5 min.", "r²SCAN+rVV10 single point with band energies, 3 runs (64 atoms, 18 k-points): from 18 s (bands at 15 k-points) to 30 s (bands at 89 k-points) on 16 vCPUs (Intel Xeon), summing to 75 s.", "Together these used 70 vCPU-minutes."]}}